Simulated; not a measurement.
{"formula": "HfTiMn2Ir2Al2", "space_group": "P-4m2", "property": "band gap and magnetic moments under pressure", "method": {"name": "r²SCAN, from cells of slightly less and more volume with the shape and atoms relaxed, at 0 K", "program": "dft", "known_error": "In our tests of r²SCAN on nine mostly stiff crystals without moments, the gap's dE/d ln V was on average 1.0 eV from the measured one and its dE/dP 7 meV per GPa, though a soft crystal's error per GPa can be many times that, and those tests say nothing of a magnet's slopes."}, "notes": ["The slopes leave out spin–orbit coupling, which can change them.", "The remaining notes are on the crystal's structure and ground state.", "r²SCAN can choose the wrong magnetic order, or give one to a crystal that really has none."], "caution": "Some of these results are doubtful; see the notes after them.", "values": {"gap_slope_with_pressure_meV_per_GPa": -3.2, "gap_slope_with_log_volume_eV": 0.52, "least_direct_gap_slope_with_log_volume_eV": 0.8, "log_moment_slope_with_log_volume": 0.79, "hydrostatic_bulk_modulus_GPa": 163}, "structure": {"cell": {"a": 4.355, "c": 6.382}, "sites": [["Hf", "1a", 0, 0, 0], ["Ti", "1c", 0.5, 0.5, 0.5], ["Mn", "2g", 0, 0.5, 0.2628], ["Ir", "2g", 0, 0.5, 0.7405], ["Al", "1b", 0.5, 0.5, 0], ["Al", "1d", 0, 0, 0.5]], "relaxed_in": "r²SCAN", "starting_structure": "a calculated one from the Open Quantum Materials Database"}, "ground_state": {"method": "r²SCAN", "program": "dft", "energy_above_hull_meV_per_atom": 26, "band_gap_eV": 0.12, "band_gap_with_spin_orbit_eV": 0.1, "magnetic_order": "antiferromagnetic"}, "notes_on_the_results": {"notes": ["With 1% less and more volume (steps of 0.01 in ln V), and the shape and atoms relaxed, in the same magnetic order, the pressure changes by +1.66 and −1.60 GPa, which is a bulk modulus of 163 GPa. Each 1% of volume changes a by 0.34% and c by 0.32%.", "The r²SCAN gap changes by −5 meV when squeezed and by +5 meV when stretched, so dE/d ln V is 0.52 eV and dE/dP is −3.2 meV per GPa.", "The least direct gap changes by −8 meV when squeezed and by +8 meV when stretched, so its dE/d ln V is 0.80 eV and its dE/dP is −4.9 meV per GPa.", "The integral of the spin density's size, which is 1.06 μB per atom, changes by −0.81% when squeezed and by +0.77% when stretched, so d ln m/d ln V is 0.79.", "A slope of under 1 eV in the volume is within the method's error, so even its sign is unsure.", "The remaining notes are on the crystal's structure and ground state.", "In its magnetic order, a distortion strains the crystal by up to 2.7%, which is averaged out in the structure that is given.", "The ground state's band edges weren't searched for again with spin–orbit coupling, so its gap with that may be too wide.", "Calculated moments can open a gap as narrow as this crystal's in one that is really a metal, as r²SCAN's do in TaSe₂, though a real gap may also be wider."]}, "run_times": {"this_property": ["r²SCAN relaxation in a fixed cell, 8 runs (32 atoms, 72 k-points, spin-polarised): from 45 s (1 step) to 2.1 min (3 steps) on 16 vCPUs (AMD EPYC), summing to 10 min.", "r²SCAN single point with band energies, 3 runs (32 atoms, 72 k-points, bands at 73 k-points, spin-polarised): 1.7 to 3.2 min each on 16 vCPUs, summing to 6.7 min.", "Together these used 4.5 vCPU-hours."]}}